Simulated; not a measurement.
{"formula": "ScHf2Rh", "space_group": "Immm", "property": "plasma frequency and Fermi velocity", "method": {"name": "r²SCAN", "program": "The DFT code and BoltzTraP2 26.3.1", "known_error": "In our tests on 28 metals, its plasma frequencies missed the measured ones by 13% in the median and were mostly too high, most of all in the magnets Fe and FeSn, at 1.7 and 2.6 times the measured."}, "notes": ["BoltzTraP2 interpolated the bands from 408 irreducible k-points. The sums over the Fermi surface are at 300 K, without spin–orbit coupling. The plasma frequency is Drude's, unscreened. All electrons are taken to have one mean free path λ, which isn't calculated. Correlations that make electrons heavier are left out."], "structure": {"cell": {"a": 3.344, "b": 4.843, "c": 9.826}, "sites": [["Sc", "2a", 0, 0, 0], ["Hf", "4j", 0.5, 0, 0.2845], ["Rh", "2c", 0.5, 0.5, 0]], "relaxed_in": "r²SCAN", "starting_structure": "a calculated one from the Alexandria database"}, "values": {"plasma_frequency_eV": 4.25, "rms_fermi_velocity_1e5_m_per_s": 4.75, "resistivity_times_mean_free_path_1e-16_ohm_m2": 13.7, "lowest_plasma_frequency_eV": 3.51, "highest_plasma_frequency_eV": 5.42, "resistivity_times_mean_free_path_along_best_axis_1e-16_ohm_m2": 8.75, "resistivity_times_mean_free_path_along_worst_axis_1e-16_ohm_m2": 20.2}, "ground_state": {"method": "r²SCAN", "program": "dft", "energy_above_hull_meV_per_atom": 70, "magnetic_order": "none"}, "notes_on_the_results": {"notes": ["The plasma frequency is 5.42 eV along a, 3.52 along c and 3.51 along b, with a root mean square of 4.25. On their own k-mesh, these sums have 0.61 states per eV and atom at the Fermi level.", "The resistivity times λ is 8.75 × 10⁻¹⁶ Ω m² along a, 18.1 along b and 20.2 along c, with a harmonic mean of 13.7."]}, "run_times": {"this_property": ["r²SCAN single point with band energies, 3 runs (4 atoms, 540 k-points): from 12 s (bands at 159 k-points) to 25 s (bands at 320 k-points) on 4 vCPUs, summing to 53 s.", "BoltzTraP2, band interpolation and Boltzmann transport, 2 runs (4 atoms): 4 s (4 bands, 159 irreducible k-points) and 6 s (5 bands, 408 irreducible k-points) on 4 vCPUs (AMD EPYC).", "Together these used 4.2 vCPU-minutes."]}}